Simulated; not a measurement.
{"film": "amorphous In–Ga–Zn oxide (In:Ga:Zn = 2:3:1)", "defect": "an oxygen vacancy", "method": "Plane-wave PAW DFT in VASP 6.6.1, with the potentials In_d, Ga_d_GW, Zn, O and H, at 450 eV, in a periodic amorphous cell of about 72 metal atoms, made self-consistent at the one k-point (¼, ¼, ¼). Each run begins with a rough one in PBEsol, which in a charged cell gives a BRMIX warning, as it starts from neutral atoms. Every run is a single point at a structure that r²SCAN relaxed in our DFT code, in a cell that a learned potential had quenched. A defect's structure is a minimum from a search about one site. It needn't be the lowest there, nor its charge the stable one. The cell has one defect for about 100 O, and a uniform background cancels any charge. Its O are matched to the perfect film's by the least movement, which also names any vacant site, and a distance from the defect is from the nearest of that site and its H. r²SCAN and LAK are meta-GGAs, and HSE06 is a screened hybrid. A shift is a core electron's binding energy, as XPS sees it, less its element's mean in the perfect cell. An initial-state shift has no hole, and is that of the depth of r²SCAN's 1s level, for the metals too. A shift with the hole comes from the cost in total energy of taking an electron from one atom's O 1s, In 3d, Ga 2p or Zn 2p shell and out of the cell, while the valence electrons relax, without spin, and the atoms and the other core electrons are held. That cost less the 1s level's depth is set against its mean over eight O, or two atoms of that metal, drawn at random from the perfect cell, and the difference is added to the initial-state shift. A defect's cell is aligned with the perfect one on the levels of the half of the atoms that lie furthest from the defect. The atoms described are any hydroxyl's O, the nearest metal to any H on metal and, where electrons are trapped, the nearby metal or pair of metals whose spheres gain most s electrons in r²SCAN. Beside an H, those must also match the metals that hold the electrons in our DFT code. If that leaves no O or no metal, the most changed one is added, which is that within 4 Å whose 1s level the defect moves most, up or down. In, Ga and Zn count as bonded to O within 2.65, 2.35 and 2.5 Å, and to H within 2.45, 2.2 and 2.25, and H to O within 1.3.", "film's_making": "The film is modelled by 8 cubic, periodic and stoichiometric cells of 174 atoms, with no surface and no hydrogen of their own. A learned potential cooled each from a melt, at 10 K/ps from 1,900 to 700 K, at no pressure. r²SCAN relaxed the cells to zero pressure, though a cube keeps a shear stress of about 1 GPa, and aged them: it put a vacancy (neutral, and +2) or a proton at each O, or a hydride beside each metal atom, relaxed, undid that and relaxed again, and kept any form that was over 0.04 eV lower with no O–O or metal–metal bond. A wider search can still find lower ones. A sputtered or ALD film isn't made so, and its structure may differ.", "known_errors": "An initial-state shift can have the wrong sign beside a defect: in our first 450 or so defects, r²SCAN's hole added 0.4 to 1.0 eV at a hydroxyl, and took 0.3 to 1.0 eV from a metal with trapped electrons, 0.2 ± 0.1 from a hydride's metal and 0.1 ± 0.2 from an O beside a vacancy. Beside a charged defect that was alone, with no free carriers, the shifts would be roughly 0.2 eV higher for each positive charge and lower for each negative one, which can be 100% of them, and that isn't added. The few drawn atoms leave the zero of the shifts with a hole unsure by about 0.04 eV, or 8% of a shift of 0.5 eV. In five defects' cells, a cutoff of 600 eV or four k-points moved r²SCAN's shifts by at most 0.01 eV, or 2% of their mean size. Between gases, such shifts were within about 5% of those of PySCF with all electrons, though each metal had only two or three gases. No larger cell was tried, and no second code has repeated a film.", "lab_check": "Against hydroxyls' measured O 1s shifts in eight crystalline hydroxides and oxyhydroxides, r²SCAN's were 14% (0.16 eV) off on average, mostly too small, which passes our bar of 25%. LAK's and HSE06's were 12% off. In amorphous InGaZnO₄, ZnGa₂O₄ and ZnAl₂O₄, seven separations of O 1s from a metal's line, less the same in that metal's own oxide, were 92% (0.23 eV) off in r²SCAN, which misses that bar, though the sources themselves scatter by 0.1 to 0.3 eV. The shifts of metal–metal bonds in GaSe and InSe had the right sign and were 33% too small, but are too few for a test. No shift at a vacancy or a hydride was checked.", "series": "XPS shifts: oxygen vacancies in amorphous In–Ga–Zn oxide (In:Ga:Zn = 2:3:1)", "cell": {"name": "cell 6, site 116", "atoms_with_no_defect": "In24 Ga36 Zn12 O102", "side_Å": 13.13, "film's_density_g/cm³": 5.81}, "charge": "0", "metals_about_the_vacant_site_in_the_perfect_film": "Ga2Zn", "atoms_within_4_Å_of_the_defect_or_described_below,_by_their_numbers_in_this_cell,_xyz_in_Å": "the vacant site: 0.00 0.00 0.00; Ga 43: -0.82 -1.27 0.41; Ga 52: 1.25 -0.82 -0.82; Zn 63: -0.45 2.57 0.61; O 77: -2.57 -0.66 0.66; O 167: -0.13 -2.13 1.93; O 102: 2.43 0.48 -1.49; O 90: 0.07 2.81 -1.25; O 126: 2.59 -1.67 0.43; O 166: -1.63 -2.78 -0.35; O 154: 1.20 -2.53 -1.64; O 95: 0.65 2.29 2.21; O 87: -2.14 2.08 1.52; Ga 30: 1.73 -2.21 1.96; Zn 62: 2.05 2.36 -1.48; O 98: 3.23 0.72 1.60; Ga 48: -3.48 0.74 1.39; Zn 67: -0.96 1.75 3.26; O 156: -3.03 -1.02 -2.12; In 18: 1.93 0.98 3.23; Ga 41: -3.38 -1.91 -0.55", "atoms": [{"line": "O 1s of atom 154", "is": "the most changed O within 4 Å", "neighbours_(and_how_many_O_each_metal_has)": "Ga at 1.90 Å (3 O), In at 2.15 Å (6 O), In at 2.20 Å (5 O)", "from_the_defect_Å": 3.25, "in_the_perfect_film": "Ga at 1.84 Å (4 O), In at 2.20 Å (6 O), In at 2.21 Å (5 O)", "moved_from_there_Å": 0.15, "initial-state_shift_in_r²SCAN_eV": -0.41, "of_which_the_change_from_the_perfect_film_eV": -0.24, "shift_with_the_hole_eV": {"r²SCAN": -0.68, "LAK": -0.69, "HSE06": -0.71}}, {"line": "Ga 2p of atom 52", "is": "a metal with a share of the trapped electrons", "neighbours": "O at 1.88, 1.90 and 2.02 Å; nearest metal Ga at 2.44 Å", "from_the_defect_Å": 1.7, "in_the_perfect_film": "O at 1.82, 1.83, 1.84 and 1.97 Å; nearest metal In at 2.95 Å", "moved_from_there_Å": 0.21, "s_electrons_gained_in_r²SCAN": 0.09, "initial-state_shift_in_r²SCAN_eV": 0.47, "of_which_the_change_from_the_perfect_film_eV": 0.06, "shift_with_the_hole_eV": {"r²SCAN": 0.07, "LAK": 0.06, "HSE06": 0.05}}, {"line": "Ga 2p of atom 43", "is": "a metal with a share of the trapped electrons", "neighbours": "O at 1.87, 1.87 and 1.88 Å; nearest metal Ga at 2.44 Å", "from_the_defect_Å": 1.56, "in_the_perfect_film": "O at 1.82, 1.83, 1.83 and 1.84 Å; nearest metal Ga at 2.76 Å", "moved_from_there_Å": 0.33, "s_electrons_gained_in_r²SCAN": 0.07, "initial-state_shift_in_r²SCAN_eV": 0.17, "of_which_the_change_from_the_perfect_film_eV": 0.13, "shift_with_the_hole_eV": {"r²SCAN": -0.21, "LAK": -0.25, "HSE06": -0.25}}], "other_atoms_within_4_Å": {"columns": "the atom (and its neighbours), its distance from the defect in Å, its initial-state shift in r²SCAN, and the change in that from the perfect film, in eV", "rows": ["Zn 63 (4 O) 2.68 0.37 0.29", "O 77 (Ga3) 2.73 0.21 -0.08", "O 167 (InGa2) 2.88 0.29 -0.23", "O 102 (Ga2Zn) 2.89 0.49 -0.10", "O 90 (InGaZn2) 3.07 0.63 0.11", "O 126 (In2Ga2) 3.11 0.63 -0.13", "O 166 (InGa2) 3.24 -0.37 -0.14", "O 95 (In2Zn2) 3.25 -0.23 0.05", "O 87 (GaZn3) 3.35 0.74 0.14", "Ga 30 (4 O) 3.42 0.19 -0.11", "Zn 62 (4 O) 3.45 0.09 0.02", "O 98 (In2Ga) 3.67 -0.36 0.03", "Ga 48 (4 O) 3.82 0.14 0.04", "Zn 67 (4 O) 3.82 0.06 0.08", "O 156 (GaZn2) 3.84 -0.59 -0.11", "In 18 (5 O) 3.89 -0.05 0.03", "Ga 41 (5 O) 3.92 -0.48 -0.02"]}, "initial-state_shifts_in_r²SCAN_of_the_cell's_101_O": {"mean_change_from_the_perfect_film_of_the_11_within_4_Å_eV": -0.06, "greatest_eV": {"here": 1.14, "at_the_same_sites_in_the_perfect_film": 1.09}, "number_over_+0.8_eV": {"here": 1, "at_the_same_sites_in_the_perfect_film": 1}}, "mean_seconds_for_one_hole_on_16_vCPUs,_with_the_last_two_starting_from_r²SCAN's_orbitals": {"the start in PBEsol": 248, "r²SCAN": 378, "LAK": 431, "HSE06": 2314}, "run_times": ["r²SCAN ground state, with core levels and field gradients, in VASP, 2 runs (173 to 174 atoms): 614 to 623 s each on 16 vCPUs (Intel Xeon).", "single points with a core hole in r²SCAN, then LAK, then HSE06, in VASP, 3 runs (173 atoms): 2,994 to 4,127 s each on 16 vCPUs (AMD EPYC, Intel Xeon).", "LAK ground state, with core levels and field gradients, in VASP (173 atoms): 1,056 s on 16 vCPUs (AMD EPYC).", "HSE06 ground state, with core levels and field gradients, in VASP (173 atoms): 4,418 s on 16 vCPUs (AMD EPYC)."]}